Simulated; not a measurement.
{"property": "formation energy and charge levels of a defect in a 2D semiconductor or insulator", "host": "monolayer WSi₂N₄ (MoSi₂N₄ type (α₁))", "formula": "WSi2N4", "defect": "Al on a site of Si", "symbol": "Al_Si", "series": ["Atoms on a site of Si, in monolayer WSi₂N₄, with what is put in changing", "Monolayers with Al on the site of a cation, with the host changing"], "method": "Plane-wave PAW DFT in our DFT code, on a free-standing monolayer that repeats only in its plane, with no symmetry and no vibrations. r²SCAN+rVV10 made 63 rough relaxations in a cell of 112 sites at one k-point, from different sites, remade bonds, random moves and net spins, and from the lowest neutral shapes among 120 relaxations in a learned potential. The search had no starts from the learned potential PET-MAD. In 3,051 other cases its starts gave a neutral form over 0.1 eV (4% of a typical gap) below the other first starts' in 1.0%, and such a form of another defect in 2.4%. That test covered only neutral states. r²SCAN+rVV10 relaxed the lowest few at each charge in the main cell of 252 sites at Γ, and HSE06, which has no dispersion here, relaxed the lowest few of those, and each charge's shape at the next. r²SCAN+rVV10 also tried HSE06's lowest. rev-vdW-DF2 relaxed only r²SCAN+rVV10's lowest, or failing that HSE06's. Each of these three functionals has its own lattice, which is held. Forces were brought under 0.025 eV/Å. The charges from −2 to +2 were tried. The screened hybrid is a single point on HSE06's structure. It is r²SCAN with a share of exact exchange that follows the sheet's calculated screening, from 11% at short range to 100% at long range. Spin–orbit coupling is only in the values that name it, which are single points with any moment along the normal. Each listed charge's lowest state in the main cell was tested by our DFT code's search for lower electronic states. A charged cell is corrected to a lone defect by our own form of the dielectric-slab correction (after Komsa and others, Phys. Rev. X 4, 031044), with r²SCAN+rVV10's static polarisabilities and the far atoms' potentials.", "lab_check_and_known_error": "This kind missed its lab check for levels, sites and ionisation energies, and passed it for the type of doping. The levels were measured by tunnelling in Mo and W dichalcogenides on substrates, while these sheets are free, and are themselves uncertain by 0.1 to 0.35 eV. With spin–orbit shifts added, HSE06's one-electron levels missed 21 measured depths by 0.30 eV on average (14% of the gap, against a mark of 10%), mostly by being shallower, and ordered 87% of clearly different pairs rightly. Its charge transition levels missed 12 by 0.29 eV (15%), the screened hybrid's by 0.27 (14%), and both ordered only 55% rightly. HSE06 had the measured type of doping in 24 of 26 cases, and the site, shape or spin in 10 of 14, some of them measured on thicker crystals, and two hosts' ionisation energies missed by 3% on average. Before doubtful measurements were set aside those were 25 of 29, 10 of 15 and, for three hosts, 6%. No formation energy was checked against a measurement. In r²SCAN+rVV10, and mostly in Mo and W dichalcogenides, a cell about twice as large moved formation energies and levels by 0.02 eV on average (under 1% of the mean energy or gap), though a shallow carrier's can move by 0.2. In that functional VASP repeated 49 formation energies to 0.02 eV on average (0.7% of their mean size), and 99 levels to under 0.01 eV (0.3% of the gap). In 59 cases from across this kind, a search with three times the starts found an HSE06 state that was over 0.1 eV lower (4% of a typical gap) at 10 of 195 charges, by up to 0.85 eV, though at none in a Mo or W dichalcogenide.", "definitions": "A defect counts as named while its guests stay near their sites and no other atom leaves its own by most of a bond. Other defects of the same atoms, such as swaps, weren't searched in full. Charge transition levels are thermodynamic, between the lowest shapes and spins found at each charge, and include the weakly screened energy of charging a sheet in vacuum. Of the band gaps, only the screened hybrid's and G₀W₀'s have that energy too, so a level just beyond another method's edge (a negative depth) can be inside a free sheet's gap. The screened hybrid's depths can be a few tenths of an eV too large, as its gap is mostly wider than G₀W₀'s and lacks spin–orbit coupling. A substrate or a dielectric would narrow the gap, and make donors and acceptors shallower. A carrier spreads over the cell if its mean weight on the outer half of the atoms is over 60% of that on all. A charge that is only such a carrier isn't counted, and a method that doesn't hold a charge has no value for its levels. A defect that is positive at mid-gap acts as a donor, and one that is negative as an acceptor, while a neutral one may still be a deep trap. There two charges are given where a level lies within 0.1 eV, and a neutral defect's spread carrier counts as given up. The screening length is 2π times the in-plane polarisability. One-electron levels are Kohn–Sham eigenvalues above that method's valence band, aligned by the far atoms with no charge correction. They're among the ten bands on either side of the last filled one, less those that spread over the cell. Without spin or spin–orbit coupling each holds two electrons. HSE06's solid reservoirs have r²SCAN+rVV10's cells, which are scaled to its own minimum unless they hold layers, chains or molecules. In a limit that is rich in one of the host's elements, the monolayer sets the other's, and no further compound is considered. A method in which the monolayer is unstable against its elements has no such limits. Heights count from the bent sheet, and nearest atoms are in Å from the defect's middle, with z along the normal. Moments are Hirshfeld's. A small v is a vacancy.", "notes": ["At the charge +2, r²SCAN+rVV10 didn't hold a further hole at the defect.", "At the charge +1, r²SCAN+rVV10 didn't hold a further hole at the defect.", "At the charge -2, r²SCAN+rVV10 didn't hold a further electron at the defect."], "host_values": {"lattice_constants_Å": {"HSE06": [2.889], "r²SCAN+rVV10": [2.892], "rev-vdW-DF2": [2.907]}, "bonds_in_HSE06_Å": {"Si–N": [1.73, 1.74], "W–N": [2.08]}, "band_gap_eV": {"HSE06": 2.64, "screened hybrid": 3.26, "r²SCAN+rVV10": 2.24, "rev-vdW-DF2": 2.08, "r²SCAN+rVV10 with spin–orbit coupling": 2.23, "G₀W₀ from r²SCAN, on HSE06's structure": 3.07}, "valence_band_from_the_vacuum_eV": {"HSE06": -5.48, "screened hybrid": -5.79, "r²SCAN+rVV10": -5.22, "rev-vdW-DF2": -5.35, "r²SCAN+rVV10 with spin–orbit coupling": -5.22}, "static_screening_length_in_r²SCAN+rVV10_Å": 46.8, "formation_energy_eV_per_formula_unit": {"HSE06": -7.08, "r²SCAN+rVV10": -7.95, "rev-vdW-DF2": -7.24}}, "formation_energy_when_neutral_eV": {"caution": "Some of these results are doubtful; see the notes after them.", "from fcc Al and diamond-structure Si": {"HSE06": 0.3, "r²SCAN+rVV10": -0.01, "rev-vdW-DF2": -0.11}, "notes_on_the_results": {"caution": ["A carrier spreads over the cell, so this value depends on the cell's size. In r²SCAN+rVV10 it moves by +0.13 eV from Γ to the zone's boundary."]}}, "charge_with_the_Fermi_level_at_mid_gap": {"HSE06": "-1", "screened hybrid": "-1", "r²SCAN+rVV10": "-1", "rev-vdW-DF2": "-1"}, "charges_stable_within_the_gap": {"HSE06": [0, -1], "screened hybrid": [0, -1]}, "charge_transition_levels": [{"transition": "(0/-1)", "caution": "Some of these results are doubtful; see the notes after them.", "from_the_vacuum_eV": {"HSE06": -5.02, "screened hybrid": -4.97, "r²SCAN+rVV10": -4.82, "rev-vdW-DF2": -4.96, "r²SCAN+rVV10 with spin–orbit coupling": -4.82}, "above_the_valence_band_eV": {"HSE06": 0.46, "screened hybrid": 0.82, "r²SCAN+rVV10": 0.39, "rev-vdW-DF2": 0.39, "r²SCAN+rVV10 with spin–orbit coupling": 0.39}, "below_the_conduction_band_eV": {"HSE06": 2.18, "screened hybrid": 2.44, "r²SCAN+rVV10": 1.85, "rev-vdW-DF2": 1.69, "r²SCAN+rVV10 with spin–orbit coupling": 1.83}, "notes_on_the_results": {"caution": ["A carrier spreads over the cell, so this is a shallow, band-like level whose depth is mostly set by the cell's size, above all in the screened hybrid. In r²SCAN+rVV10 it moves by -0.13 eV from Γ to the zone's boundary."]}}], "agreement_of_the_methods": "HSE06, r²SCAN+rVV10 and rev-vdW-DF2 disagree on the sign of the formation energy from the elements, and span 0.41 eV, or 137% of the largest. HSE06, screened hybrid, r²SCAN+rVV10 and rev-vdW-DF2 agree on its charge at mid-gap. From the vacuum, the 4 functionals' (0/-1) levels span 0.20 eV, or 8% of HSE06's gap.", "states": [{"charge": 0, "method": "HSE06", "net_spin_μB": 1, "structure": "One Al lies 0.10 Å outwards from a site of Si, with 4 N at 1.84 (×3) and 1.87 Å.", "Bader_charges_e": ["Al +2.50"], "holes_spread_over_the_cell": 1, "one_electron_levels_in_the_gap_eV": {"HSE06": [], "r²SCAN+rVV10 with spin–orbit coupling": []}, "nearest_atoms": ["Al 0.00 0.00 3.09", "N 0.00 0.00 1.22", "N 1.54 -0.89 3.54", "N 0.00 1.78 3.54", "N -1.54 -0.89 3.54", "Si -1.43 2.51 3.00", "Si 1.46 -2.50 3.00", "Si 2.89 -0.02 3.00", "Si 1.43 2.51 3.00", "Si -2.89 -0.02 3.01", "Si -1.46 -2.50 3.00"]}, {"charge": -1, "method": "HSE06", "net_spin_μB": 0, "structure": "One Al lies 0.09 Å outwards from a site of Si, with 4 N at 1.84 (×3) and 1.86 Å.", "Bader_charges_e": ["Al +2.50"], "one_electron_levels_in_the_gap_eV": {"HSE06": [], "r²SCAN+rVV10 with spin–orbit coupling": []}, "charge_correction_eV": 1.13, "nearest_atoms": ["Al 0.00 0.00 3.09", "N 0.00 0.00 1.23", "N 1.54 -0.89 3.55", "N 0.00 1.78 3.55", "N -1.54 -0.89 3.55", "Si -1.43 2.51 3.00", "Si 1.46 -2.50 3.00", "Si 2.89 -0.02 3.00", "Si 1.43 2.51 3.00", "Si -1.46 -2.50 3.00", "Si -2.89 -0.02 3.00"]}], "run_times": ["r²SCAN+rVV10 single point in our DFT code (112 atoms): 21 s on 4 vCPUs (AMD EPYC).", "r²SCAN+rVV10 rough relaxations of the search, up to eight in turn, in our DFT code, 13 runs (112 atoms): 117 to 8,326 s each on 4 vCPUs (AMD EPYC 9755).", "relaxations with a learned potential, and not DFT (112 atoms): 11 s on one shared H100.", "r²SCAN+rVV10 single point in our DFT code, 4 runs (252 atoms): 49 to 242 s each on 16 vCPUs (AMD EPYC, AMD EPYC 9755).", "r²SCAN+rVV10 relaxation in our DFT code, 6 runs (252 atoms): 166 to 525 s each on 16 vCPUs (AMD EPYC 9755).", "HSE06 single point in our DFT code (252 atoms): 15 s on one H200.", "HSE06 relaxation in our DFT code, 2 runs (252 atoms): 21 to 22 s each on one H100.", "HSE06 search for a lower electronic state in our DFT code, 2 runs (252 atoms): 52 to 64 s each on one H100.", "r²SCAN+rVV10 search for a lower electronic state in our DFT code, 2 runs (252 atoms): 601 to 832 s each on 16 vCPUs (AMD EPYC 9755).", "screened hybrid single point in our DFT code (252 atoms): 31 s on one H200.", "screened hybrid single point with a search for a lower electronic state in our DFT code, 2 runs (252 atoms): 59 to 143 s each on one H100.", "rev-vdW-DF2 single point in our DFT code (252 atoms): 57 s on 16 vCPUs (AMD EPYC).", "rev-vdW-DF2 relaxation with a search for a lower electronic state in our DFT code, 2 runs (252 atoms): 159 to 578 s each on 16 vCPUs (AMD EPYC 9755).", "r²SCAN+rVV10 spin–orbit single point in our DFT code (252 atoms): 18 s on one H200.", "r²SCAN+rVV10 spin–orbit single point with a search for a lower electronic state in our DFT code, 2 runs (252 atoms): 26 to 64 s each on one H100."]}